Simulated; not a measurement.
{"formula": "CeRu4P12", "space_group": "Im-3", "property": "phonon spectrum", "method": {"name": "harmonic phonons by finite displacements in r²SCAN", "program": "The DFT code for the forces and phonopy 4.13 for the interpolation, with our own scripts for the force constants and sums", "known_error": "In our tests of r²SCAN on magnetic insulators, mostly with a U, the highest optical frequency at Γ, without any longitudinal shift, was typically 1% from the measured one and at worst 35% (17 crystals), and the entropy, which lacks the spins' part, up to 22% too low (4)."}, "notes": ["The force constants are from frozen waves at 3 distinct wavevectors, on a superlattice that is at least 13 Å across.", "The sums over the modes are given whether or not the crystal survives to each temperature, and leave out anharmonicity, thermal expansion and the spins' part.", "An instability between the calculated wavevectors could be missed, as could a weak one to a uniform strain.", "The Debye temperature is that of a Debye spectrum with the same mean frequency, and can lie far from the usual one, which rests on the sound waves.", "The dispersion's lines are in the reciprocal axes of the conventional cell, and run from Γ up to the wave that doubles the primitive cell. A point with * is interpolated, which is least sure for the lowest branches, and can make a real mode imaginary. Without the LO–TO splitting, its longitudinal modes may be too low at ζ = 0, and any interpolated point is less sure.", "The remaining notes are on the crystal's structure and ground state.", "r²SCAN leaves the 4f electron of trivalent Ce at the Fermi level, which can make an insulator a metal. A partly filled 4f shell has several states in r²SCAN, and a calculation can end in one that is up to 0.1 eV per atom above the lowest.", "In our tests on intermetallic compounds and pnictides of trivalent Ce, HSE06 narrowed the gap in over a third, and widened it in most others. So the gap in r²SCAN can be too wide as well as too narrow.", "r²SCAN can choose the wrong magnetic order, or give one to a crystal that really has none."], "caution": "Some of these results are doubtful; see the notes after them.", "structure": {"cell": {"a": 8.065}, "sites": [["Ce", "2a", 0, 0, 0], ["Ru", "8c", 0.25, 0.25, 0.25], ["P", "24g", 0, 0.1436, 0.3567]], "relaxed_in": "r²SCAN", "starting_structure": "a calculated one from the Materials Project"}, "values": {"has_imaginary_modes": false, "highest_frequency_cm-1": 478, "optical_frequencies_at_gamma_cm-1": [85, 85, 85, 176, 197, 197, 197, 212, 212, 219, 219, 219, 250, 250, 250, 250, 250, 250, 286, 286, 286, 307, 307, 307, 339, 339, 339, 353, 353, 359, 359, 359, 363, 373, 379, 379, 396, 396, 396, 403, 403, 403, 408, 413, 413, 421, 421, 421], "frequencies_at_zone_boundary_cm-1": {"N": [74, 83, 91, 128, 130, 140, 143, 175, 182, 188, 198, 203, 207, 213, 224, 243, 244, 249, 259, 266, 275, 277, 278, 279, 314, 316, 320, 343, 344, 346, 347, 359, 363, 367, 367, 368, 377, 379, 379, 381, 386, 390, 393, 393, 395, 397, 404, 414, 419, 435, 437], "H": [81, 81, 81, 141, 141, 141, 166, 166, 166, 215, 215, 215, 226, 226, 226, 236, 240, 240, 240, 246, 246, 291, 291, 291, 319, 319, 319, 344, 344, 344, 362, 362, 366, 366, 366, 367, 367, 367, 384, 384, 385, 385, 385, 390, 395, 395, 395, 400, 400, 400, 478]}, "dispersion_cm-1": {"(ζ, 0, 0)": {"ζ = 0": [0, 0, 0, 85, 85, 85, 176, 197, 197, 197, 212, 212, 219, 219, 219, 250, 250, 250, 250, 250, 250, 286, 286, 286, 307, 307, 307, 339, 339, 339, 353, 353, 359, 359, 359, 363, 373, 379, 379, 396, 396, 396, 403, 403, 403, 408, 413, 413, 421, 421, 421], "ζ = 1/2*": [73, 75, 89, 104, 104, 156, 158, 171, 179, 189, 205, 209, 211, 212, 227, 240, 240, 252, 254, 262, 274, 278, 282, 283, 312, 314, 318, 340, 345, 347, 355, 357, 357, 361, 363, 369, 374, 378, 382, 384, 387, 389, 395, 396, 398, 404, 408, 408, 412, 413, 454], "ζ = 1": [81, 81, 81, 141, 141, 141, 166, 166, 166, 215, 215, 215, 226, 226, 226, 236, 240, 240, 240, 246, 246, 291, 291, 291, 319, 319, 319, 344, 344, 344, 362, 362, 366, 366, 366, 367, 367, 367, 384, 384, 385, 385, 385, 390, 395, 395, 395, 400, 400, 400, 478]}, "(ζ, ζ, 0)": {"ζ = 0": [0, 0, 0, 85, 85, 85, 176, 197, 197, 197, 212, 212, 219, 219, 219, 250, 250, 250, 250, 250, 250, 286, 286, 286, 307, 307, 307, 339, 339, 339, 353, 353, 359, 359, 359, 363, 373, 379, 379, 396, 396, 396, 403, 403, 403, 408, 413, 413, 421, 421, 421], "ζ = 1/4*": [62, 62, 82, 90, 95, 119, 166, 183, 187, 199, 200, 202, 214, 218, 222, 244, 244, 250, 260, 262, 263, 281, 281, 283, 310, 312, 315, 338, 341, 349, 351, 356, 358, 359, 361, 372, 373, 374, 380, 389, 393, 393, 397, 399, 399, 406, 409, 412, 420, 429, 430], "ζ = 1/2": [74, 83, 91, 128, 130, 140, 143, 175, 182, 188, 198, 203, 207, 213, 224, 243, 244, 249, 259, 266, 275, 277, 278, 279, 314, 316, 320, 343, 344, 346, 347, 359, 363, 367, 367, 368, 377, 379, 379, 381, 386, 390, 393, 393, 395, 397, 404, 414, 419, 435, 437]}, "(ζ, ζ, ζ)": {"ζ = 0": [0, 0, 0, 85, 85, 85, 176, 197, 197, 197, 212, 212, 219, 219, 219, 250, 250, 250, 250, 250, 250, 286, 286, 286, 307, 307, 307, 339, 339, 339, 353, 353, 359, 359, 359, 363, 373, 379, 379, 396, 396, 396, 403, 403, 403, 408, 413, 413, 421, 421, 421], "ζ = 1/2*": [85, 85, 85, 145, 145, 152, 152, 152, 175, 175, 175, 202, 227, 227, 227, 247, 247, 247, 257, 267, 267, 277, 277, 277, 318, 318, 318, 344, 344, 344, 360, 360, 362, 362, 362, 373, 373, 373, 384, 392, 392, 392, 392, 392, 394, 394, 394, 427, 428, 428, 428], "ζ = 1": [81, 81, 81, 141, 141, 141, 166, 166, 166, 215, 215, 215, 226, 226, 226, 236, 240, 240, 240, 246, 246, 291, 291, 291, 319, 319, 319, 344, 344, 344, 362, 362, 366, 366, 366, 367, 367, 367, 384, 384, 385, 385, 385, 390, 395, 395, 395, 400, 400, 400, 478]}}, "density_of_states": {"bin_width_cm-1": 25, "percent_of_modes": [0, 0, 1, 5, 2, 3, 4, 5, 7, 7, 6, 6, 6, 6, 14, 17, 8, 2, 1, 0]}, "mean_frequency_cm-1": 291, "mean_frequency_by_element_cm-1": {"Ce": 87, "Ru": 222, "P": 332}, "debye_temperature_of_the_mean_frequency_K": 559, "widest_gap_cm-1": 18, "branch_groups": [{"branches": 24, "range_cm-1": [0, 291], "kinetic_energy_percent": {"P": 45, "Ru": 42, "Ce": 12}}, {"branches": 3, "range_cm-1": [307, 320], "kinetic_energy_percent": {"P": 84, "Ru": 16}}, {"branches": 24, "range_cm-1": [338, 478], "kinetic_energy_percent": {"P": 94}}], "zero_point_energy_meV_per_atom": 54.2, "vibrational_free_energy_meV_per_atom": {"50 K": 54, "100 K": 53, "200 K": 44, "298 K": 27, "600 K": -66, "1000 K": -245}, "vibrational_entropy_J_per_K_mol_atoms": {"50 K": 0.9, "100 K": 4.2, "200 K": 13.1, "298 K": 20.8, "600 K": 36.6, "1000 K": 49.0}, "isochoric_heat_capacity_J_per_K_mol_atoms": {"50 K": 2.3, "100 K": 8.2, "200 K": 17.3, "298 K": 20.9, "600 K": 23.8, "1000 K": 24.5}, "isochoric_specific_heat_at_298_K_J_per_g_K": 0.388, "mean_on_site_force_constant_N_per_m": {"Ce": 74, "Ru": 323, "P": 212}, "rms_displacement_along_one_axis_at_298_K_Å": {"Ce": 0.088, "Ru": 0.048, "P": 0.06}, "rms_displacement_along_one_axis_at_0_K_Å": {"Ce": 0.038, "Ru": 0.029, "P": 0.043}}, "ground_state": {"method": "r²SCAN", "program": "dft", "energy_above_hull_meV_per_atom": 0, "magnetic_order": "antiferromagnetic", "kind_of_order_is_decided_in_this_method": false}, "notes_on_the_results": {"notes": ["No Born charges could be had, so the LO–TO splitting is left out near Γ, and the top of each band of modes may be too low. So may the highest frequency, and any gap between the bands may be too wide or not be real.", "The zone's boundary is listed only where a wave doubles the cell. The softest mode there has 94% of its kinetic energy on Ce, and moves the atoms mostly across the wavevector. Ce moves furthest.", "The forces are those of its calculated antiferromagnetic order at 0 K.", "The remaining notes are on the crystal's structure and ground state.", "The magnetic order is undecided, since the states that were compared may fill their orbitals differently."]}, "run_times": {"this_property": ["r²SCAN single point, 19 runs (spin-polarised): from 52 s (34 atoms, 108 k-points) to 34 min (68 atoms, 54 k-points) on 16 vCPUs (AMD EPYC), summing to 5.9 h.", "r²SCAN single point, 6 runs (68 atoms, 54 k-points, spin-polarised): 6.8 to 32 min each on 32 vCPUs, summing to 1.7 h.", "r²SCAN single point, with its SCF unconverged (68 atoms, 54 k-points, spin-polarised): 48 min on 16 vCPUs (AMD EPYC).", "PBEsol+U single point, 2 runs (34 atoms, 3×3×3 k-mesh, spin-polarised): 12 to 16 s each on 4 vCPUs (AMD EPYC).", "PBEsol+U single point, 2 runs (34 atoms, spin-polarised): 17 s (128 k-points) and 18 s (5×5×5 k-mesh) on 16 vCPUs (AMD EPYC).", "PBEsol+U search for the lowest filling of the orbitals (34 atoms, 2×2×2 k-mesh, spin-polarised, light settings): 32 s on 4 vCPUs (AMD EPYC).", "PBEsol+U relaxation (34 atoms, 54 k-points, spin-polarised, 5 steps): 48 s on 16 vCPUs (AMD EPYC).", "PBEsol+U single point with band energies, 3 runs (34 atoms, 5×5×5 k-mesh, spin-polarised): from 17 s (bands at 7 k-points) to 36 s (bands at 41 k-points) on 16 vCPUs (AMD EPYC), summing to 83 s.", "phonopy, phonon spectrum and thermal properties from given force constants (17 atoms): 2 s on 4 vCPUs (AMD EPYC).", "phonopy, phonon density of states from given force constants (17 atoms): 2 s on 4 vCPUs (AMD EPYC).", "phonopy, phonon dispersion from given force constants (17 atoms): 1 s on 4 vCPUs (AMD EPYC).", "Together these used 161 vCPU-hours."]}}